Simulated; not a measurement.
{"material": "amorphous SiO₂/largely crystalline HfO₂ with an oxide layer of Sc, at 10.9×10¹⁴ cations/cm²", "family": "thinner and thicker dipole layers between amorphous silica and largely crystalline hafnia", "design": {"dopant": "Sc", "codopant": null, "share": 50, "cations": 12}, "added_cations_1e14_per_cm2": {"Sc": 10.88}, "method": "Learned potentials made this structure. NEP89 quenched the two films, and PET-MAD relaxed them, and then, with every mass set to 25 u, melted the middle of the stack at 5000 K, held it at 3200 K for 4.5 ps, cooled it to 1400 K in 9 ps and then to 100 K, and relaxed it. r²SCAN at 500 eV (PAW, Γ point, dipole correction) then relaxed it for up to 12 steps, towards 0.12 eV/Å. Atoms tagged 0 stayed where the potentials put them, and those tagged 2 moved as one body. The undoped stacks' and crystalline oxides' values were calculated beforehand in the DFT code, with the same PAW files. A threshold shift is the vacuum step of a blank, which is the same stack with a layer of HfO₂, less this stack's. The blank's layer has as many cations as this one. What HSE06 adds to the blank is taken from a blank with eight. No cell was tested for whether bonds still join the silica to the hafnia.", "check_against_measurements": "At this dose the method failed its check. With La, Al and Y, mean shifts from the blank were 0.37 V off, where predicting no shift gives 0.29, though the three came out in the measured order. From the stack with no layer, which wasn't the check's zero, they were 0.20 V off. The measured values were interpolated or scaled from other doses, and the other elements and quantities are unchecked at this one. Measured with Sc alone, in other stacks: −0.05 V for a whole film of its oxide, with fixed charge taken out (Adachi et al., ECS Transactions 11(4), 157, 2007).", "limits": "There is no silicon channel, gate metal or fixed charge, and the layer was put at the interface by hand. The potentials have no explicit long-range electrostatics. PET-MAD's energies favour large dipoles more than r²SCAN's do, so it probably exaggerates differences between layers. The slab's free faces can set its gap. The melt's height is fixed by an assumed volume for each oxide, which the added thickness mostly repeats.", "note": "This is one small glass. Its step scatters from glass to glass by 0.6 to 1.2 V, depending on the layer, so only the mean of many is a prediction. A state's shares are as the DFT code divides it among the atoms, and another division would give other shares.", "zero_of_the_shifts": "The blank only adds HfO₂ to HfO₂, which should shift nothing, yet its vacuum step lies 0.41 ± 0.05 V from that of the stack with no layer, for an unknown cause. So the zero of these shifts is unsure by about that much, and those from the blank were mostly more negative than the measured ones. This layer's mean shift is negative from the blank and positive from the stack with no layer, so the calculation doesn't show which way it moves a threshold.", "threshold_shift_of_all_cells_V": {"mean": -0.152, "standard_error": 0.078, "cells": 127, "mean_from_the_stack_with_no_layer": 0.263}, "r2SCAN": {"vacuum_step_hafnia_less_silica_eV": -0.462, "slab_gap_eV": 3.804, "highest_filled_state_shares": {"Si": 0.0, "O": 0.94, "Hf": 0.05, "Sc": 0.01}, "lowest_empty_state_shares": {"Si": 0.02, "O": 0.21, "Hf": 0.02, "Sc": 0.76}, "threshold_shift_V": -1.467, "largest_force_left_eV_per_angstrom": 0.47, "dopants": {"Sc": {"effective_coordination_number": 4.93, "oxygen_bond_angstrom": 2.07, "share_of_its_oxygens_on_Si": 0.43, "share_of_its_oxygens_on_Hf": 0.57}}, "Si_O_Si_bridges": 37, "oxygens_on_one_Si": 21, "O_O_bonds": 0}, "structure_from_the_learned_potentials": {"cell_angstrom": [10.5, 10.5, 30.0], "elements": "Si Si O O Si O O Si O Si Si Si O O O O Si Si O O O O Si O O O O O Si O Si O O O O O Si O Si O Si O O O O O O O O O Si O Si Si Si Si O Si O O O O O Si Si O O O O O O Si O Hf O Hf O O O O O O O O O Hf O Hf Hf O O O O O O Hf Hf O Hf Hf O O O O O O Hf Hf O Hf Hf Hf O O Hf O Hf O O Hf O Hf O O Hf Hf O Hf O O O O O O Hf O O O O Hf O Hf O O Sc Sc O O O Sc O O Sc O Sc O O Sc O O O Sc Sc O O O O Sc Sc Sc O O Sc O", "tags": "011000010001101000101101010110100101011010111000000101110001111011010101222121111121211212211212111121122221112122212222222212112221112211221111111111111111111111111111111111", "positions_angstrom": [[4.136, 7.156, 6.554], [9.273, 3.853, 15.439], [9.21, 5.203, 10.758], [8.192, 3.64, 8.873], [0.783, 10.255, 6.206], [3.46, 0.611, 9.239], [5.888, 6.121, 8.773], [5.42, 7.451, 12.106], [10.328, 5.417, 8.151], [1.398, 2.364, 6.7], [1.23, 7.497, 6.126], [8.934, 8.934, 14.849], [0.679, 8.684, 11.612], [1.045, 3.868, 6.276], [2.578, 2.7, 10.333], [9.166, 0.664, 9.072], [3.33, 0.616, 7.631], [4.938, 7.411, 9.17], [7.812, 9.148, 13.717], [4.761, 0.127, 7.092], [0.314, 3.625, 16.022], [1.549, 5.594, 14.886], [5.347, 4.935, 7.751], [6.589, 0.57, 12.412], [4.253, 4.158, 8.66], [9.366, 4.704, 13.964], [7.31, 9.97, 7.308], [1.506, 6.453, 9.977], [9.69, 8.255, 11.205], [4.71, 5.647, 6.435], [8.786, 3.72, 10.367], [0.608, 2.029, 8.081], [0.932, 1.259, 5.571], [1.031, 0.633, 10.347], [3.703, 7.352, 8.113], [3.463, 4.947, 11.032], [5.804, 9.42, 7.376], [5.1, 2.842, 10.821], [1.75, 4.36, 15.931], [8.168, 1.87, 6.926], [10.471, 1.511, 9.479], [9.794, 10.191, 6.803], [2.921, 3.281, 15.457], [8.667, 2.376, 15.441], [2.113, 6.566, 12.583], [0.265, 6.257, 5.682], [1.03, 7.616, 7.755], [5.348, 8.243, 6.308], [2.071, 10.156, 7.225], [5.714, 8.797, 8.88], [7.937, 3.423, 7.299], [10.023, 2.685, 10.477], [8.584, 0.428, 7.55], [2.609, 1.086, 10.546], [3.899, 3.644, 10.169], [2.627, 6.3, 11.097], [6.418, 3.913, 7.122], [10.377, 4.962, 6.589], [2.784, 7.264, 5.698], [4.233, 7.315, 10.735], [9.282, 7.127, 12.331], [2.242, 2.142, 18.413], [2.29, 9.052, 14.123], [0.256, 6.779, 8.92], [7.37, 9.688, 12.26], [6.374, 8.606, 11.547], [2.973, 2.084, 7.002], [9.658, 7.686, 9.677], [0.846, 8.879, 5.355], [5.108, 3.211, 16.676], [8.918, 4.305, 6.344], [4.514, 3.876, 15.282], [3.717, 0.478, 24.581], [10.337, 7.475, 23.117], [6.203, 2.226, 22.817], [8.9, 5.862, 20.449], [6.201, 5.725, 22.824], [4.681, 7.448, 20.835], [9.884, 4.023, 20.877], [7.802, 0.474, 20.765], [6.683, 9.215, 19.365], [4.752, 5.527, 18.852], [0.952, 9.224, 22.825], [0.214, 7.789, 17.032], [0.95, 5.726, 22.83], [1.491, 9.37, 16.188], [2.236, 3.968, 20.352], [2.424, 2.226, 24.209], [6.298, 0.869, 19.468], [8.966, 3.974, 24.586], [8.927, 2.231, 22.621], [7.448, 7.311, 21.023], [2.039, 9.203, 18.521], [3.68, 2.233, 22.625], [10.392, 0.798, 21.014], [10.337, 3.976, 23.114], [3.4, 2.255, 20.518], [10.242, 5.652, 18.751], [0.521, 7.75, 19.034], [9.013, 2.161, 20.53], [6.202, 9.225, 22.822], [5.478, 9.866, 15.423], [9.996, 2.218, 18.723], [3.678, 9.224, 22.628], [3.715, 3.975, 24.583], [8.924, 5.725, 22.629], [2.423, 5.724, 24.214], [3.776, 9.361, 19.808], [10.212, 7.423, 20.993], [8.472, 9.05, 20.541], [2.423, 9.224, 24.212], [3.74, 1.648, 17.249], [8.966, 0.478, 24.576], [8.964, 7.476, 24.587], [7.672, 9.224, 24.21], [2.327, 6.756, 19.452], [10.34, 0.476, 23.108], [6.525, 3.974, 24.635], [3.674, 5.725, 22.627], [7.674, 2.226, 24.206], [3.714, 7.475, 24.582], [5.09, 0.476, 23.111], [6.527, 0.478, 24.635], [1.274, 3.974, 24.641], [3.58, 5.573, 20.583], [7.672, 5.724, 24.212], [4.769, 2.374, 19.031], [8.82, 6.745, 17.079], [1.277, 0.477, 24.635], [1.274, 7.478, 24.645], [6.524, 7.476, 24.638], [2.123, 4.866, 17.416], [4.897, 0.442, 20.922], [2.505, 0.431, 20.367], [5.086, 3.975, 23.11], [8.926, 9.222, 22.627], [7.26, 2.683, 19.596], [8.528, 4.864, 16.461], [0.952, 2.227, 22.822], [5.087, 7.473, 23.111], [7.164, 0.73, 17.653], [6.254, 7.156, 19.293], [7.315, 5.334, 19.277], [4.777, 3.961, 21.029], [8.993, 0.996, 16.867], [0.856, 0.507, 19.128], [4.578, 0.062, 18.259], [10.024, 9.508, 19.325], [0.374, 0.286, 17.03], [6.14, 2.486, 12.383], [9.198, 7.302, 15.014], [2.87, 7.774, 16.161], [4.123, 10.042, 14.206], [2.971, 0.361, 15.856], [0.807, 3.901, 18.867], [8.384, 9.503, 16.248], [6.198, 6.081, 12.281], [3.416, 6.602, 17.642], [4.565, 7.995, 13.337], [8.743, 7.503, 18.97], [4.619, 8.083, 18.326], [1.197, 10.029, 12.817], [0.068, 6.358, 13.742], [7.742, 3.445, 11.63], [6.899, 7.326, 17.221], [4.326, 5.485, 15.383], [2.923, 0.483, 12.031], [3.2, 6.912, 14.423], [8.068, 5.4, 12.353], [6.32, 9.368, 17.086], [10.385, 9.617, 14.491], [5.215, 3.241, 13.989], [6.041, 3.923, 18.593], [8.731, 9.574, 11.358]]}, "structure_after_r2SCAN": {"cell_angstrom": [10.5, 10.5, 30.0], "elements": "Si Si O O Si O O Si O Si Si Si O O O O Si Si O O O O Si O O O O O Si O Si O O O O O Si O Si O Si O O O O O O O O O Si O Si Si Si Si O Si O O O O O Si Si O O O O O O Si O Hf O Hf O O O O O O O O O Hf O Hf Hf O O O O O O Hf Hf O Hf Hf O O O O O O Hf Hf O Hf Hf Hf O O Hf O Hf O O Hf O Hf O O Hf Hf O Hf O O O O O O Hf O O O O Hf O Hf O O Sc Sc O O O Sc O O Sc O Sc O O Sc O O O Sc Sc O O O O Sc Sc Sc O O Sc O", "tags": "011000010001101000101101010110100101011010111000000101110001111011010101222121111121211212211212111121122221112122212222222212112221112211221111111111111111111111111111111111", "positions_angstrom": [[4.136, 7.156, 6.554], [9.52, 4.453, 15.281], [9.325, 5.297, 10.686], [8.192, 3.64, 8.873], [0.783, 10.255, 6.206], [3.46, 0.611, 9.239], [5.888, 6.121, 8.773], [5.453, 7.722, 12.049], [10.328, 5.417, 8.151], [1.398, 2.364, 6.7], [1.23, 7.497, 6.126], [8.99, 9.57, 14.439], [0.519, 8.626, 11.761], [1.045, 3.868, 6.276], [2.562, 2.754, 10.276], [9.166, 0.664, 9.072], [3.33, 0.616, 7.631], [4.938, 7.411, 9.17], [7.66, 9.352, 13.527], [4.761, 0.127, 7.092], [0.542, 4.08, 15.835], [1.58, 6.2, 14.807], [5.347, 4.935, 7.751], [6.68, 0.852, 12.155], [4.253, 4.158, 8.66], [9.568, 5.192, 13.78], [7.31, 9.97, 7.308], [1.511, 6.512, 9.967], [9.576, 8.393, 11.084], [4.71, 5.647, 6.435], [8.845, 3.821, 10.34], [0.608, 2.029, 8.081], [0.932, 1.259, 5.571], [1.043, 0.666, 10.373], [3.703, 7.352, 8.113], [3.445, 5.03, 10.99], [5.804, 9.42, 7.376], [5.068, 2.93, 10.86], [1.927, 4.912, 15.75], [8.168, 1.87, 6.926], [10.459, 1.53, 9.484], [9.794, 10.191, 6.803], [3.09, 3.895, 15.156], [8.764, 3.049, 15.334], [2.26, 6.833, 12.472], [0.265, 6.257, 5.682], [1.03, 7.616, 7.755], [5.348, 8.243, 6.308], [2.071, 10.156, 7.225], [5.714, 8.797, 8.88], [7.937, 3.423, 7.299], [10.028, 2.719, 10.466], [8.584, 0.428, 7.55], [2.644, 1.155, 10.535], [3.88, 3.705, 10.174], [2.705, 6.428, 11.02], [6.418, 3.913, 7.122], [10.377, 4.962, 6.589], [2.784, 7.264, 5.698], [4.234, 7.411, 10.695], [9.0, 7.315, 12.141], [2.584, 2.627, 18.204], [2.028, 9.331, 14.121], [0.256, 6.779, 8.92], [7.341, 9.924, 12.045], [6.32, 8.859, 11.348], [2.973, 2.084, 7.002], [9.684, 7.799, 9.577], [0.846, 8.879, 5.355], [5.253, 3.755, 16.522], [8.918, 4.305, 6.344], [4.687, 4.439, 15.143], [4.119, 1.012, 24.325], [10.739, 8.009, 22.861], [6.605, 2.76, 22.561], [9.263, 6.36, 20.226], [6.603, 6.259, 22.568], [5.081, 7.981, 20.611], [10.253, 4.521, 20.659], [8.175, 0.982, 20.536], [7.071, 9.738, 19.098], [5.078, 6.109, 18.597], [1.354, 9.758, 22.569], [0.591, 8.278, 16.837], [1.352, 6.26, 22.574], [1.818, 9.846, 16.225], [2.641, 4.492, 20.14], [2.826, 2.76, 23.953], [6.672, 1.351, 19.231], [9.368, 4.508, 24.33], [9.328, 2.765, 22.365], [7.84, 7.866, 20.787], [2.385, 9.747, 18.242], [4.081, 2.767, 22.369], [10.76, 1.311, 20.758], [10.739, 4.51, 22.858], [3.724, 2.71, 20.289], [10.723, 6.182, 18.724], [0.88, 8.187, 18.848], [9.363, 2.68, 20.292], [6.604, 9.759, 22.566], [5.673, 10.618, 15.19], [10.364, 2.746, 18.516], [4.08, 9.758, 22.372], [4.117, 4.509, 24.327], [9.326, 6.259, 22.373], [2.825, 6.258, 23.958], [4.129, 9.846, 19.611], [10.551, 7.978, 20.759], [8.855, 9.57, 20.299], [2.825, 9.758, 23.956], [4.075, 2.107, 17.042], [9.368, 1.012, 24.32], [9.366, 8.009, 24.331], [8.074, 9.758, 23.954], [2.752, 7.377, 19.232], [10.742, 1.01, 22.852], [6.926, 4.508, 24.379], [4.076, 6.259, 22.371], [8.076, 2.76, 23.95], [4.116, 8.009, 24.326], [5.492, 1.01, 22.855], [6.929, 1.012, 24.379], [1.676, 4.508, 24.385], [3.933, 6.124, 20.335], [8.074, 6.258, 23.956], [5.092, 2.797, 18.834], [9.076, 7.536, 16.691], [1.679, 1.011, 24.379], [1.676, 8.012, 24.389], [6.926, 8.01, 24.382], [2.389, 5.418, 17.214], [5.251, 0.925, 20.678], [2.837, 0.911, 20.134], [5.488, 4.509, 22.854], [9.328, 9.756, 22.371], [7.618, 3.168, 19.381], [8.949, 5.62, 16.259], [1.354, 2.761, 22.566], [5.489, 8.007, 22.855], [7.446, 1.241, 17.387], [6.642, 7.699, 19.061], [7.622, 5.84, 19.169], [5.231, 4.532, 20.699], [9.214, 1.501, 16.526], [1.151, 1.038, 18.894], [4.915, 0.536, 18.024], [10.39, 9.975, 19.063], [0.57, 0.772, 16.76], [6.194, 2.72, 12.388], [9.63, 8.054, 14.647], [3.487, 8.505, 15.9], [4.145, 10.296, 14.207], [3.161, 0.871, 15.669], [1.163, 4.412, 18.7], [8.59, 9.964, 15.955], [6.206, 6.353, 12.236], [3.849, 7.13, 17.329], [4.582, 8.384, 13.205], [9.057, 7.97, 18.673], [4.972, 8.621, 18.118], [1.104, 10.266, 12.646], [0.232, 6.933, 13.358], [7.77, 3.63, 11.575], [7.131, 7.896, 16.936], [4.478, 6.056, 15.318], [2.969, 0.613, 12.024], [3.228, 7.364, 14.303], [8.09, 5.569, 12.311], [6.492, 9.915, 16.837], [10.02, 10.627, 13.79], [5.46, 3.853, 13.871], [6.257, 4.449, 18.686], [8.709, 9.755, 11.163]]}, "run_times": ["melt and quench of 2 cells with the learned potential PET-MAD, 64 runs (174 atoms): 2,165 to 7,647 s each on 4 vCPUs (AMD EPYC, Intel Xeon).", "r²SCAN relaxation, 128 runs (174 atoms): 92 to 1,336 s each on 16 vCPUs (AMD EPYC, Intel Xeon).", "HSE06 single point, 4 runs (174 atoms): 486 to 856 s each on 16 vCPUs (AMD EPYC, Intel Xeon)."]}